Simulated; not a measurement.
{"property": "formation energy and charge levels of a defect in a 2D semiconductor or insulator", "host": "monolayer WSe₂ (2H)", "formula": "WSe2", "defect": "the atoms of N₂ on a site of Se", "symbol": "N₂_Se", "series": ["Groups on a site of Se, in monolayer WSe₂, with what is put in changing", "Monolayers with N₂ on the site of an anion, with the host changing"], "method": "Plane-wave PAW DFT in our DFT code, on a free-standing monolayer that repeats only in its plane, with no symmetry and no vibrations. r²SCAN+rVV10 made 122 rough relaxations in a cell of 48 sites at one k-point, from different sites, remade bonds, random moves and net spins, and from the lowest neutral shapes among 120 relaxations in the learned potential PET-MAD and in another. r²SCAN+rVV10 relaxed the lowest few at each charge in the main cell of 108 sites at Γ, and HSE06, which has no dispersion here, relaxed the lowest few of those, and each charge's shape at the next. r²SCAN+rVV10 also tried HSE06's lowest. rev-vdW-DF2 relaxed only r²SCAN+rVV10's lowest, or failing that HSE06's. Each of these three functionals has its own lattice, which is held. Forces were brought under 0.025 eV/Å. The charges from −2 to +2 were tried. The screened hybrid is a single point on HSE06's structure. It is r²SCAN with a share of exact exchange that follows the sheet's calculated screening, from 6% at short range to 100% at long range. Spin–orbit coupling is only in the values that name it, which are single points with any moment along the normal. Each listed charge's lowest state in the main cell was tested by our DFT code's search for lower electronic states. A charged cell is corrected to a lone defect by our own form of the dielectric-slab correction (after Komsa and others, Phys. Rev. X 4, 031044), with r²SCAN+rVV10's static polarisabilities and the far atoms' potentials.", "lab_check_and_known_error": "This kind missed its lab check for levels, sites and ionisation energies, and passed it for the type of doping. The levels were measured by tunnelling in Mo and W dichalcogenides on substrates, while these sheets are free, and are themselves uncertain by 0.1 to 0.35 eV. With spin–orbit shifts added, HSE06's one-electron levels missed 21 measured depths by 0.30 eV on average (14% of the gap, against a mark of 10%), mostly by being shallower, and ordered 87% of clearly different pairs rightly. Its charge transition levels missed 12 by 0.29 eV (15%), the screened hybrid's by 0.27 (14%), and both ordered only 55% rightly. HSE06 had the measured type of doping in 24 of 26 cases, and the site, shape or spin in 10 of 14, some of them measured on thicker crystals, and two hosts' ionisation energies missed by 3% on average. Before doubtful measurements were set aside those were 25 of 29, 10 of 15 and, for three hosts, 6%. No formation energy was checked against a measurement. In r²SCAN+rVV10, and mostly in Mo and W dichalcogenides, a cell about twice as large moved formation energies and levels by 0.02 eV on average (under 1% of the mean energy or gap), though a shallow carrier's can move by 0.2. In that functional VASP repeated 49 formation energies to 0.02 eV on average (0.7% of their mean size), and 99 levels to under 0.01 eV (0.3% of the gap). In 59 cases from across this kind, a search with three times the starts found an HSE06 state that was over 0.1 eV lower (4% of a typical gap) at 10 of 195 charges, by up to 0.85 eV, though at none in a Mo or W dichalcogenide.", "definitions": "A defect counts as named while its guests stay near their sites and no other atom leaves its own by most of a bond. Other defects of the same atoms, such as swaps, weren't searched in full. Charge transition levels are thermodynamic, between the lowest shapes and spins found at each charge, and include the weakly screened energy of charging a sheet in vacuum. Of the band gaps, only the screened hybrid's and G₀W₀'s have that energy too, so a level just beyond another method's edge (a negative depth) can be inside a free sheet's gap. The screened hybrid's depths can be a few tenths of an eV too large, as its gap is mostly wider than G₀W₀'s and lacks spin–orbit coupling. A substrate or a dielectric would narrow the gap, and make donors and acceptors shallower. A carrier spreads over the cell if its mean weight on the outer half of the atoms is over 60% of that on all. A charge that is only such a carrier isn't counted, and a method that doesn't hold a charge has no value for its levels. A defect that is positive at mid-gap acts as a donor, and one that is negative as an acceptor, while a neutral one may still be a deep trap. There two charges are given where a level lies within 0.1 eV, and a neutral defect's spread carrier counts as given up. The screening length is 2π times the in-plane polarisability. One-electron levels are Kohn–Sham eigenvalues above that method's valence band, aligned by the far atoms with no charge correction. They're among the ten bands on either side of the last filled one, less those that spread over the cell. Without spin or spin–orbit coupling each holds two electrons. HSE06's solid reservoirs have r²SCAN+rVV10's cells, which are scaled to its own minimum unless they hold layers, chains or molecules. In a limit that is rich in one of the host's elements, the monolayer sets the other's, and no further compound is considered. A method in which the monolayer is unstable against its elements has no such limits. Heights count from the bent sheet, and nearest atoms are in Å from the defect's middle, with z along the normal. Moments are Hirshfeld's. A small v is a vacancy.", "notes": ["In HSE06 and r²SCAN+rVV10 neutral N₂_Se is metastable, since the same atoms are lower as another defect, which is described at the end. No barrier between them was calculated, and no other neutral value is of that form.", "N₂_Se(-1) is counted, in r²SCAN+rVV10 and the runs that start from it, with another shape. There: One N lies 0.46 Å inwards from a site of Se, with 1 N at 1.23 Å and 3 W at 2.19 (×2) and 2.29 Å. One N lies 0.77 Å outwards and 0.06 Å sideways from a site of Se, with 1 N at 1.23 Å.", "In HSE06 the level to the charge +2 lies well inside the valence band, and isn't listed.", "In HSE06 the charge -1 is stable over less than 0.15 eV, which is within the method's error."], "host_values": {"lattice_constants_Å": {"HSE06": [3.287], "r²SCAN+rVV10": [3.299], "rev-vdW-DF2": [3.304]}, "bonds_in_HSE06_Å": {"W–Se": [2.52]}, "band_gap_eV": {"HSE06": 2.08, "screened hybrid": 2.58, "r²SCAN+rVV10": 1.7, "rev-vdW-DF2": 1.6, "r²SCAN+rVV10 with spin–orbit coupling": 1.41, "G₀W₀ from r²SCAN, on HSE06's structure": 2.35}, "valence_band_from_the_vacuum_eV": {"HSE06": -5.47, "screened hybrid": -5.77, "r²SCAN+rVV10": -5.34, "rev-vdW-DF2": -5.31, "r²SCAN+rVV10 with spin–orbit coupling": -5.09}, "static_screening_length_in_r²SCAN+rVV10_Å": 44.1, "formation_energy_eV_per_formula_unit": {"HSE06": -1.94, "r²SCAN+rVV10": -1.62, "rev-vdW-DF2": -1.48}}, "formation_energy_when_neutral_eV": {"caution": "Some of these results are doubtful; see the notes after them.", "from N₂ gas and solid Se (P3_121)": {"HSE06": 3.59, "r²SCAN+rVV10": 2.99, "rev-vdW-DF2": 2.99}, "on the two limits": "They are lower bounds, since a guest's own compounds with the host's elements may form first, which can raise them by several eV.", "W-rich, with N from N₂ gas": {"HSE06": 2.62, "r²SCAN+rVV10": 2.18, "rev-vdW-DF2": 2.25}, "Se-rich, with N from N₂ gas": {"HSE06": 3.59, "r²SCAN+rVV10": 2.99, "rev-vdW-DF2": 2.99}, "notes_on_the_results": {"caution": ["At the charge 0 the same atoms were 0.7 eV lower as another defect, in HSE06, which isn't counted."]}}, "charge_with_the_Fermi_level_at_mid_gap": {"HSE06": "0", "screened hybrid": "0", "r²SCAN+rVV10": "0", "rev-vdW-DF2": "0"}, "charges_stable_within_the_gap": {"HSE06": [1, 0, -1], "screened hybrid": [1, 0, -1]}, "charge_transition_levels": [{"transition": "(+1/0)", "caution": "Some of these results are doubtful; see the notes after them.", "from_the_vacuum_eV": {"HSE06": -5.25, "screened hybrid": -5.33, "r²SCAN+rVV10": -5.29, "rev-vdW-DF2": -5.19, "r²SCAN+rVV10 with spin–orbit coupling": -5.27}, "above_the_valence_band_eV": {"HSE06": 0.22, "screened hybrid": 0.44, "r²SCAN+rVV10": 0.06, "rev-vdW-DF2": 0.13, "r²SCAN+rVV10 with spin–orbit coupling": -0.18}, "below_the_conduction_band_eV": {"HSE06": 1.85, "screened hybrid": 2.14, "r²SCAN+rVV10": 1.64, "rev-vdW-DF2": 1.47, "r²SCAN+rVV10 with spin–orbit coupling": 1.59}, "notes_on_the_results": {"caution": ["At the charge 0 the same atoms were 0.7 eV lower as another defect, in HSE06, which isn't counted."]}}, {"transition": "(0/-1)", "caution": "Some of these results are doubtful; see the notes after them.", "from_the_vacuum_eV": {"HSE06": -3.47, "screened hybrid": -3.38, "r²SCAN+rVV10": -3.5, "rev-vdW-DF2": -3.75, "r²SCAN+rVV10 with spin–orbit coupling": -3.52}, "above_the_valence_band_eV": {"HSE06": 2.0, "screened hybrid": 2.38, "r²SCAN+rVV10": 1.84, "rev-vdW-DF2": 1.57, "r²SCAN+rVV10 with spin–orbit coupling": 1.57}, "below_the_conduction_band_eV": {"HSE06": 0.08, "screened hybrid": 0.19, "r²SCAN+rVV10": -0.14, "rev-vdW-DF2": 0.03, "r²SCAN+rVV10 with spin–orbit coupling": -0.16}, "notes_on_the_results": {"caution": ["At the charge -1, r²SCAN+rVV10 has another shape or spin than HSE06, and rev-vdW-DF2 starts from that. At the charge 0 the same atoms were 0.7 eV lower as another defect, in HSE06, which isn't counted. At the charge -1 the same atoms were 0.5 eV lower as another defect, in r²SCAN+rVV10's rough search, which isn't counted."]}}, {"transition": "(-1/-2)", "caution": "Some of these results are doubtful; see the notes after them.", "from_the_vacuum_eV": {"HSE06": -3.02, "screened hybrid": -3.08, "r²SCAN+rVV10": -3.06, "rev-vdW-DF2": -3.19, "r²SCAN+rVV10 with spin–orbit coupling": -3.07}, "above_the_valence_band_eV": {"HSE06": 2.45, "screened hybrid": 2.69, "r²SCAN+rVV10": 2.29, "rev-vdW-DF2": 2.12, "r²SCAN+rVV10 with spin–orbit coupling": 2.02}, "below_the_conduction_band_eV": {"HSE06": -0.38, "screened hybrid": -0.11, "r²SCAN+rVV10": -0.58, "rev-vdW-DF2": -0.52, "r²SCAN+rVV10 with spin–orbit coupling": -0.6}, "notes_on_the_results": {"caution": ["At the charge -1, r²SCAN+rVV10 has another shape or spin than HSE06, and rev-vdW-DF2 starts from that. At the charge -1 the same atoms were 0.5 eV lower as another defect, in r²SCAN+rVV10's rough search, which isn't counted. At the charge -2 the same atoms were 0.2 eV lower as another defect, in r²SCAN+rVV10's rough search, which isn't counted."]}}], "agreement_of_the_methods": "HSE06, r²SCAN+rVV10 and rev-vdW-DF2 agree on the sign of the formation energy from the elements, and span 0.60 eV, or 17% of the largest. HSE06, screened hybrid, r²SCAN+rVV10 and rev-vdW-DF2 agree on its charge at mid-gap. From the vacuum, the 4 functionals' (+1/0) levels span 0.14 eV, or 7% of HSE06's gap. From the vacuum, the 4 functionals' (0/-1) levels span 0.37 eV, or 18% of HSE06's gap. From the vacuum, the 4 functionals' (-1/-2) levels span 0.17 eV, or 8% of HSE06's gap.", "states": [{"charge": 1, "method": "HSE06", "net_spin_μB": 1, "structure": "One N lies 0.58 Å inwards and 0.12 Å sideways from a site of Se, with 1 N at 1.23 Å and 3 W at 2.12 (×2) and 2.18 Å. One N lies 0.39 Å outwards and 0.63 Å sideways from a site of Se, with 1 N at 1.23 Å and 1 W at 2.32 Å.", "largest_moments_μB": ["N 0.60", "W 0.11", "W 0.11", "N 0.10"], "Bader_charges_e": ["N -0.80", "N -0.17"], "one_electron_levels_in_the_gap_eV": {"HSE06": ["1.41: up, empty, 45% on W, 33% on Se, 23% on N", "1.45: down, empty, 46% on N, 36% on W, 18% on Se", "1.52: down, empty, 48% on W, 32% on Se, 19% on N"], "r²SCAN+rVV10 with spin–orbit coupling": ["0.70: empty", "0.75: empty", "0.86: empty"]}, "charge_correction_eV": 0.73, "nearest_atoms": ["N 0.32 -0.19 1.04", "N -0.32 0.19 2.02", "W 0.23 -1.99 -0.08", "W 1.84 0.79 -0.08", "W -1.35 0.78 0.02", "Se -1.41 2.74 1.65", "Se -3.08 -0.15 1.65", "Se 0.21 -0.12 -1.80", "Se 1.84 -2.93 1.62", "Se 3.46 -0.13 1.62", "Se 1.85 2.66 1.64", "Se -1.38 -2.93 1.64", "W 3.50 -2.02 -0.05"], "next_states_found": [{"higher_by_eV": {"HSE06": 0.26}, "net_spin_μB": 1, "structure": "One N lies 0.34 Å inwards and 0.61 Å sideways from a site of Se, with 1 N at 1.21 Å and 2 W at 2.05 and 2.27 Å. From it, that site's other neighbours are 1 W at 2.90 Å. One N lies 0.34 Å inwards and 0.61 Å sideways from a site of Se, with 1 N at 1.21 Å and 2 W at 2.05 and 2.27 Å."}]}, {"charge": 0, "method": "HSE06", "net_spin_μB": 2, "structure": "One N lies 0.55 Å inwards from a site of Se, with 1 N at 1.26 Å and 3 W at 2.16 Å. One N lies 0.71 Å outwards from a site of Se, with 1 N at 1.26 Å.", "largest_moments_μB": ["N 1.23", "W 0.18", "W 0.18", "W 0.18", "N 0.12"], "Bader_charges_e": ["N -0.91", "N -0.11"], "one_electron_levels_in_the_gap_eV": {"HSE06": [], "r²SCAN+rVV10 with spin–orbit coupling": ["1.26: empty", "1.39: empty"]}, "nearest_atoms": ["N 0.00 0.00 1.05", "N 0.00 0.00 2.32", "W 0.00 -1.83 -0.09", "W -1.58 0.91 -0.09", "W 1.59 0.92 -0.09", "Se 0.00 0.00 -1.83", "Se 1.61 -2.79 1.61", "Se 3.22 0.00 1.61", "Se 1.61 2.78 1.61", "Se -1.60 -2.79 1.61", "Se -1.61 2.78 1.61", "Se -3.22 0.00 1.61"], "next_states_found": [{"higher_by_eV": {"HSE06": 0.45}, "net_spin_μB": 0, "structure": "One N lies 0.30 Å outwards and 0.67 Å sideways from a site of Se, with 1 N at 1.10 Å and 1 W at 2.13 Å. From it, that site's other neighbours are 2 W at 3.07 Å. One N lies 1.34 Å outwards and 0.29 Å sideways from a site of Se, with 1 N at 1.10 Å."}, {"higher_by_eV": {"HSE06": 0.52}, "net_spin_μB": 2, "structure": "One N lies 0.64 Å inwards and 0.19 Å sideways from a site of Se, with 1 N at 1.27 Å and 3 W at 2.09 Å. One N lies 0.38 Å outwards and 0.56 Å sideways from a site of Se, with 1 N at 1.27 Å and 1 W at 2.24 Å."}]}, {"charge": -1, "method": "HSE06", "net_spin_μB": 1, "structure": "One N lies 0.36 Å outwards and 0.54 Å sideways from a site of Se, with 1 N at 1.11 Å and 1 W at 2.12 Å. From it, that site's other neighbours are 2 W at 3.07 Å. One N lies 1.40 Å outwards and 0.16 Å sideways from a site of Se, with 1 N at 1.11 Å.", "largest_moments_μB": ["W 0.42", "W 0.42", "N 0.08", "W -0.06"], "Bader_charges_e": ["N -0.36", "N +0.04"], "one_electron_levels_in_the_gap_eV": {"HSE06": ["0.41: up, filled, 65% on W, 32% on Se", "0.79: up, filled, 60% on W, 29% on Se, 10% on N", "0.72: down, filled, 63% on W, 31% on Se, 6% on N", "1.73: down, empty, 56% on W, 31% on Se, 13% on N"], "r²SCAN+rVV10 with spin–orbit coupling": ["0.35: filled", "0.71: filled", "1.12: filled"]}, "charge_correction_eV": 0.76, "nearest_atoms": ["N -0.17 0.10 2.00", "N 0.17 -0.10 3.03", "W -1.09 0.63 0.17", "W 0.30 -2.05 -0.15", "W 1.92 0.77 -0.15", "Se -1.33 2.68 1.68", "Se -2.98 -0.19 1.68", "Se 1.90 -2.94 1.58", "Se 3.50 -0.17 1.58", "Se 1.95 2.60 1.61", "Se -1.28 -2.99 1.61", "Se 0.30 -0.17 -1.78"], "next_states_found": [{"higher_by_eV": {"HSE06": 0.12}, "net_spin_μB": 1, "structure": "One N lies 0.66 Å inwards and 0.27 Å sideways from a site of Se, with 1 N at 1.30 Å and 3 W at 2.02 and 2.07 (×2) Å. One N lies 0.35 Å outwards and 0.53 Å sideways from a site of Se, with 1 N at 1.30 Å and 1 W at 2.13 Å."}, {"higher_by_eV": {"HSE06": 0.17}, "net_spin_μB": 1, "structure": "One N lies 0.43 Å inwards and 0.09 Å sideways from a site of Se, with 1 N at 1.21 Å and 3 W at 2.18 (×2) and 2.37 Å. One N lies 0.79 Å outwards and 0.09 Å sideways from a site of Se, with 1 N at 1.21 Å."}]}, {"charge": -2, "method": "HSE06", "net_spin_μB": 0, "structure": "One N lies 0.38 Å outwards and 0.44 Å sideways from a site of Se, with 1 N at 1.11 Å and 1 W at 2.10 Å. From it, that site's other neighbours are 2 W at 3.05 Å. One N lies 1.44 Å outwards and 0.08 Å sideways from a site of Se, with 1 N at 1.11 Å. Of the host's atoms, these have drawn together: W–W from 3.29 to 2.90 Å (×2).", "Bader_charges_e": ["N -0.37", "N -0.01"], "one_electron_levels_in_the_gap_eV": {"HSE06": ["0.72: filled, 64% on W, 33% on Se", "1.08: filled, 57% on W, 33% on Se, 10% on N"], "r²SCAN+rVV10 with spin–orbit coupling": ["0.50 (×2): filled", "0.79 (×2): filled"]}, "charge_correction_eV": 3.05, "nearest_atoms": ["N -0.16 0.09 2.01", "N 0.16 -0.09 3.06", "W -1.05 0.60 0.18", "W 0.14 -2.02 -0.17", "W 1.82 0.88 -0.17", "Se -1.38 2.68 1.65", "Se -3.01 -0.15 1.65", "Se 1.78 -2.89 1.55", "Se 3.39 -0.10 1.55", "Se 1.87 2.66 1.62", "Se -1.37 -2.95 1.62", "Se 0.24 -0.14 -1.83"], "next_states_found": [{"higher_by_eV": {"HSE06": 0.39}, "net_spin_μB": 2, "structure": "One N lies 0.37 Å outwards and 0.50 Å sideways from a site of Se, with 1 N at 1.11 Å and 1 W at 2.10 Å. From it, that site's other neighbours are 2 W at 3.08 Å. One N lies 1.42 Å outwards and 0.15 Å sideways from a site of Se, with 1 N at 1.11 Å."}, {"higher_by_eV": {"HSE06": 0.4}, "net_spin_μB": 0, "structure": "One N lies in the sheet's middle plane, in a hollow, with 3 W at 1.91 (×2) and 1.95 Å. One N lies 0.74 Å inwards and 0.18 Å sideways from a site of Se, with 3 W at 1.96 and 2.05 (×2) Å."}]}], "lowest_neutral_shapes_of_the_search": [{"method": "r²SCAN+rVV10, roughly, in the small cell", "above_the_lowest_eV": 0.0, "net_spin_μB": 2, "structure": "One N lies 0.54 Å inwards from a site of Se, with 1 N at 1.26 Å and 3 W at 2.18 Å. One N lies 0.72 Å outwards from a site of Se, with 1 N at 1.26 Å."}, {"method": "r²SCAN+rVV10, roughly, in the small cell", "above_the_lowest_eV": 0.41, "net_spin_μB": 0, "structure": "One N lies 0.37 Å inwards and 0.65 Å sideways from a site of Se, with 1 N at 1.28 Å and 2 W at 2.04 and 2.20 Å. From it, that site's other neighbours are 1 W at 2.92 Å. One N lies 0.37 Å inwards and 0.65 Å sideways from a site of Se, with 1 N at 1.28 Å and 2 W at 2.04 and 2.20 Å."}, {"method": "r²SCAN+rVV10, roughly, in the small cell", "above_the_lowest_eV": 0.45, "net_spin_μB": 0, "structure": "One N lies 0.55 Å inwards and 0.10 Å sideways from a site of Se, with 1 N at 1.24 Å and 3 W at 2.15, 2.17 and 2.19 Å. One N lies 0.45 Å outwards and 0.61 Å sideways from a site of Se, with 1 N at 1.24 Å and 1 W at 2.40 Å."}, {"method": "r²SCAN+rVV10, roughly, in the small cell", "above_the_lowest_eV": 0.55, "net_spin_μB": 0, "structure": "One N lies 0.22 Å outwards and 0.63 Å sideways from a site of Se, with 1 N at 1.12 Å and 1 W at 2.10 Å. From it, that site's other neighbours are 2 W at 2.98 and 3.00 Å. One N lies 1.27 Å outwards and 0.26 Å sideways from a site of Se, with 1 N at 1.12 Å."}], "the_same_neutral_atoms_as_another_defect": {"lower_by_eV": {"HSE06": 0.69, "r²SCAN+rVV10": 0.24}, "method": "HSE06", "net_spin_μB": 0, "structure": "One N lies 3.67 Å beyond the sheet's outer plane of atoms, leaning from its nearest atom, with 1 N at 1.09 Å. One N lies 3.16 Å beyond the sheet's outer plane of atoms, in line with a site of Se along the normal, with 1 N at 1.09 Å. A site of Se is empty, and around it W–W is 3.06 Å, against 3.29 Å in the perfect sheet. No covalent bond's length joins the N₂ to the sheet."}, "run_times": ["r²SCAN+rVV10 single point in our DFT code (48 atoms): 18 s on 4 vCPUs (AMD EPYC).", "r²SCAN+rVV10 rough relaxations of the search, up to eight in turn, in our DFT code, 22 runs (49 atoms): 84 to 1,796 s each on 4 vCPUs (AMD EPYC, Intel Xeon).", "relaxations with a learned potential, and not DFT (49 atoms): 7 s on one shared H100.", "relaxations with the learned potential PET-MAD, and not DFT (49 atoms): 143 s on 16 vCPUs (AMD EPYC).", "r²SCAN+rVV10 single point in our DFT code, 7 runs (108 to 109 atoms): 47 to 115 s each on 16 vCPUs (AMD EPYC).", "r²SCAN+rVV10 relaxation in our DFT code, 16 runs (109 atoms): 76 to 893 s each on 16 vCPUs (AMD EPYC, Intel Xeon, Intel Xeon 6975P-C, Intel Xeon Platinum 8488C).", "HSE06 single point in our DFT code (108 atoms): 17 s on one H200.", "HSE06 relaxation in our DFT code, 6 runs (109 atoms): 1,132 to 4,682 s each on 16 vCPUs (Intel Xeon, Intel Xeon Platinum 8259CL).", "HSE06 relaxation in our DFT code, 14 runs (109 atoms): 16 to 40 s each on one H100.", "r²SCAN+rVV10 search for a lower electronic state in our DFT code, 8 runs (109 atoms): 326 to 1,617 s each on 16 vCPUs (AMD EPYC, Intel Xeon).", "HSE06 search for a lower electronic state in our DFT code, 6 runs (109 atoms): 47 to 82 s each on one H100.", "screened hybrid single point in our DFT code (108 atoms): 36 s on one H200.", "screened hybrid single point with a search for a lower electronic state in our DFT code, 5 runs (109 atoms): 53 to 158 s each on one H100.", "rev-vdW-DF2 single point in our DFT code (108 atoms): 42 s on 16 vCPUs (AMD EPYC).", "rev-vdW-DF2 relaxation with a search for a lower electronic state in our DFT code, 5 runs (109 atoms): 185 to 504 s each on 16 vCPUs (AMD EPYC, Intel Xeon).", "r²SCAN+rVV10 spin–orbit single point in our DFT code (108 atoms): 15 s on one H200.", "r²SCAN+rVV10 spin–orbit single point with a search for a lower electronic state in our DFT code, 5 runs (109 atoms): 26 to 52 s each on one H100."]}